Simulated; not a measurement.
{"formula": "GdAgGe", "space_group": "P-62m", "property": "relaxed structure and ground state", "method": {"name": "vdW-DF-cx", "program": "VASP 6.6.1", "in_general": "The crystal is relaxed with density functional theory in VASP, a plane-wave PAW code, using vdW-DF-cx, a nonlocal van der Waals functional, with spin. DFT starts from a learned potential's guess (PET-MAD or PET-OMat) where that lies near the starting structure, and from the starting structure too where the guess goes far. A few collinear magnetic orders are tried wherever a moment survives, and the relaxation keeps the starting symmetry unless such an order lowers it. All this is at 0 K, for perfectly ordered crystals, without zero-point energy, spin–orbit coupling or a Hubbard U. VASP gives the energies, forces and stresses, and our own optimiser moves the atoms and the cell, with the stress corrected for the finite cutoff."}, "structure": {"cell": {"a": 7.115, "c": 4.209}, "sites": [["Gd", "3f", 0.4164, 0, 0], ["Ag", "3g", 0.7507, 0, 0.5], ["Ge", "1a", 0, 0, 0], ["Ge", "2d", "1/3", "2/3", 0.5]], "relaxed_in": "vdW-DF-cx", "starting_structure": "a measured one from the Crystallography Open Database", "before_relaxation": {"space_group": "P-62m", "cell": {"a": 7.165, "c": 4.234}, "sites": [["Gd", "3f", 0.4167, 0, 0], ["Ag", "3g", 0.7513, 0, 0.5], ["Ge", "1a", 0, 0, 0], ["Ge", "2d", "1/3", "2/3", 0.5]]}}, "values": {"volume_Å3_per_atom": 20.5, "density_g_per_cm3": 9.12, "formation_energy_eV_per_atom": -0.703, "band_gap_eV": 0.0, "magnetic_order": "ferromagnetic", "net_spin_moment_μB_per_formula_unit": 7.02, "largest_atomic_spin_moment_μB": 6.95}, "measured": ["Measured at an unlisted temperature: a = 7.165 Å and c = 4.234 Å (Gibson et al., Journal of Alloys and Compounds, 1996; COD 1509361). The relaxed volume is 2.0% smaller. In the measured cell, the relaxed fractional coordinates put every atom within 0.01 Å of its measured place."], "notes_on_the_results": {"notes": ["Relaxed GdAgGe: space group P-62m, 9 atoms in the primitive cell, 20.50 Å³ per atom, 9.12 g/cm³", "Neighbours: Gd has 5 Ge (1 at 2.96 and 4 at 3.00 Å), 6 Ag (2 at 3.18 and 4 at 3.33 Å) and 4 Gd at 3.70 Å. Ag has 4 Ge (2 at 2.72 and 2 at 2.75 Å), 2 Ag at 3.07 Å and 6 Gd (2 at 3.18 and 4 at 3.33 Å). Ge1 has 6 Ag at 2.75 Å and 3 Gd at 2.96 Å. Ge2 has 3 Ag at 2.72 Å and 6 Gd at 3.00 Å.", "Formation energy: −0.703 eV per atom, from hcp Gd (space group P6_3/mmc, antiferromagnetic in vdW-DF-cx, unlike the real metal), fcc Ag (space group Fm-3m) and Ge (space group Fd-3m).", "Magnetism: undecided, since the lowest states are too close to rank with confidence. One has opposed spins and no net moment, and the results here are for another, which is ferromagnetic, with a net moment of 7.02 μB per formula unit (μ₀M = 1.331 T). The moments within atomic spheres, whose radii are about 0.4 of each atom's shortest bond and so grow with it, are Gd 6.95, Ge2 −0.04 μB.", "No state is clearly lower than this one, of those found from nine collinear starts. On the structure relaxed from parallel spins, rougher runs with fewer k-points give the states these energies in meV per Gd, by the share of Gd–Gd pairs that are opposed: 1/3 at 3.70 Å, none at 4.21 Å and 2/3 at 5.13 Å, −1.2; parallel, 0; 2/3 at 3.70 Å, none at 4.21 Å and 2/3 at 5.13 Å, +2.0; 2/3 at 3.70 Å, none at 4.21 Å and none at 5.13 Å, +2.6. With the full k-points, and relaxed only where that promised a gain, the best other state lies 1.0 meV per Gd lower. That is within these runs' error, and here parallel spins are shown. The list leaves out further states, from +3.6 up.", "Band gap (vdW-DF-cx): none, as the valence and conduction bands overlap, by at least 0.42 eV. The density of states at the Fermi level, averaged over about 0.1 eV, is 0.13 per eV per atom. Its spin polarisation is 8%, in favour of the majority spin."]}, "run_times": {"this_calculation": ["VASP, vdW-DF-cx single point, 6 runs (9 atoms, spin-polarised): from 1.7 min (45 k-points, light settings) to 8.3 min (360 k-points) on 16 vCPUs, summing to 26 min.", "VASP, vdW-DF-cx single point, 8 runs (18 atoms, spin-polarised): from 7.4 min (100 k-points, light settings) to 21 min (180 k-points) on 32 vCPUs, summing to 95 min.", "The learned potential PET-OMat, finite-difference Hessian to precondition DFT's relaxation (9 atoms): 13 s on 4 vCPUs (AMD EPYC).", "VASP, vdW-DF-cx relaxation (9 atoms, 112 k-points, spin-polarised, 5 steps): 10 min on 16 vCPUs (Intel Xeon).", "VASP, vdW-DF-cx single point with band energies (9 atoms, 360 k-points, bands at 330 k-points, spin-polarised): 25 min on 16 vCPUs (AMD EPYC).", "Together these used 67 vCPU-hours."]}}